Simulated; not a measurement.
{"series": "TiF4* + SiH3* → TiF3* + SiH3F*, on the clean faces of conductors", "what_changes": "the face", "about": "These values are gathered from the members' own records, and the series may have further members that aren't given here. A pair of members is compared in the methods that have both. The methods disagree on it if two put it in opposite orders, each by more than any stated margin, and it's otherwise too close to tell if one is within that margin. Signs are counted likewise. A percentage is null where the mean size is within the margin. Agreement between methods doesn't show that they're right.", "quantities": [{"quantity": "the reaction's energy, in eV", "methods_and_checks": ["Plane-wave PAW DFT. rev-vdW-DF2 made the structures and vibrations, from starts that learned potentials proposed, and r²SCAN+rVV10, optB88-vdW and RPBE are single points on those structures. optB88-vdW is close kin to rev-vdW-DF2, so their agreement shows little, and RPBE has no dispersion, so it binds large fragments too weakly. A star marks what is adsorbed. Each fragment is alone in its cell on a clean face, where a film that grows is crowded and rough. Energies are electronic, with no zero-point energy unless they say so. Against 9 binding energies of H, O and small molecules on Ru, Rh and Ir, derived from measurements, the mean absolute error was 0.33 eV (29% of the mean size) in rev-vdW-DF2, 0.49 (43%) in r²SCAN+rVV10, 0.33 (29%) in optB88-vdW and 0.29 (25%) in RPBE. In rev-vdW-DF2, all of them were too strong. RPBE's error is mostly that of NH₃ and two alkanes, which it binds too weakly or not at all. In rev-vdW-DF2, 7 differences between them of over 0.2 eV (0.61 on average) were 25% off, and 100% had the right sign. So rev-vdW-DF2 missed our pass mark (0.2 eV and 25%, with differences under 50% off and 85% right in sign). Trends between faces are barely tested. No measured case had a halogen, a precursor or a large ligand, or was on Mo or a compound. In all 26 whole reactions that were checked against tabulated enthalpies (of metal halides, carbonyls and RuO₄), all four methods put the way from the gaseous precursor to the film too far uphill, by a mean 1.6 to 1.9 eV a molecule (47% to 57% of the mean size). Their spread doesn't show this error, and how it's shared among the steps is unknown."], "members": [{"member": "C49-TiSi₂(021)", "note": "TiF4* is taken as it lands from the gas, with no full bond from its Ti to the slab. A form with one may be much lower, and may be the one in which it lands on another face. SiH3F* is taken as it lands from the gas, with no full bond from its Si to the slab. A form with one may be much lower, and may be the one in which it lands on another face. TiF3* moves an atom of the slab by 1.23 Å, so it doesn't simply lie on the face as that was cut.", "rev-vdW-DF2": -0.11, "r²SCAN+rVV10": -0.24, "optB88-vdW": -0.14, "RPBE": 0.52}, {"member": "C54-TiSi₂(111)", "note": "TiF4* is taken as it lands from the gas, with no full bond from its Ti to the slab. A form with one may be much lower, and may be the one in which it lands on another face.", "rev-vdW-DF2": -0.19, "r²SCAN+rVV10": -0.26, "optB88-vdW": -0.17, "RPBE": 0.17}, {"member": "C54-TiSi₂(131)", "rev-vdW-DF2": 0.17, "r²SCAN+rVV10": 0.23, "optB88-vdW": 0.16, "RPBE": 0.17}, {"member": "Ti₅Si₃(0001)", "note": "TiF4* has no spin in r²SCAN+rVV10, which would make the slab a stronger magnet. Its energy includes rev-vdW-DF2's change with spin less the clean slab's, of -0.03 eV. TiF4* had the program's warning on its electronic state: unconfirmed state. SiH3* has no spin in r²SCAN+rVV10, which would make the slab a stronger magnet. Its energy includes rev-vdW-DF2's change with spin less the clean slab's, of -0.02 eV. SiH3* had the program's warning on its electronic state: unconfirmed state. TiF3* has no spin in r²SCAN+rVV10, which would make the slab a stronger magnet. Its energy includes rev-vdW-DF2's change with spin less the clean slab's, of -0.01 eV. TiF3* had the program's warning on its electronic state: unconfirmed state. SiH3F* has no spin in r²SCAN+rVV10, which would make the slab a stronger magnet. Its energy includes rev-vdW-DF2's change with spin less the clean slab's, of -0.02 eV. SiH3F* had the program's warning on its electronic state: unconfirmed state.", "rev-vdW-DF2": -0.19, "r²SCAN+rVV10": -0.23, "optB88-vdW": -0.08, "RPBE": -0.32}], "agreement": {"margin": 0.05, "all methods but RPBE": {"on_each_member's_sign": {"agree": 4, "disagree": 0}, "on_each_pair's_order": {"agree": 3, "disagree": 1, "too_close_to_tell": 2}}, "all methods": {"on_each_member's_sign": {"agree": 2, "disagree": 2}, "on_each_pair's_order": {"agree": 1, "disagree": 3, "too_close_to_tell": 2}}, "r²SCAN+rVV10 against rev-vdW-DF2": {"on_each_member's_sign": {"agree": 4, "disagree": 0}, "on_each_pair's_order": {"agree": 3, "disagree": 0, "too_close_to_tell": 3}, "mean_difference": -0.045, "mean_absolute_difference_as_percent_of_the_mean_size": 45.5, "mean_absolute_difference_in_changes_between_members_as_percent_of_their_mean_size": 51.7}, "optB88-vdW against rev-vdW-DF2": {"on_each_member's_sign": {"agree": 4, "disagree": 0}, "on_each_pair's_order": {"agree": 3, "disagree": 1, "too_close_to_tell": 2}, "mean_difference": 0.0225, "mean_absolute_difference_as_percent_of_the_mean_size": 25.8, "mean_absolute_difference_in_changes_between_members_as_percent_of_their_mean_size": 38.8}, "RPBE against rev-vdW-DF2": {"on_each_member's_sign": {"agree": 2, "disagree": 2}, "on_each_pair's_order": {"agree": 3, "disagree": 1, "too_close_to_tell": 2}, "mean_difference": 0.215, "mean_absolute_difference_as_percent_of_the_mean_size": 169.7, "mean_absolute_difference_in_changes_between_members_as_percent_of_their_mean_size": 227.6}}}, {"quantity": "the barrier, as the rise from the reactants to the highest of them, the top and the products, in eV", "methods_and_checks": ["Plane-wave PAW DFT. rev-vdW-DF2 made the structures and vibrations, from starts that learned potentials proposed, and r²SCAN+rVV10, optB88-vdW and RPBE are single points on those structures. optB88-vdW is close kin to rev-vdW-DF2, so their agreement shows little, and RPBE has no dispersion, so it binds large fragments too weakly. A star marks what is adsorbed. Each fragment is alone in its cell on a clean face, where a film that grows is crowded and rough. Energies are electronic, with no zero-point energy unless they say so. Against 15 barriers of small molecules on Ru, Rh, Ir and NiAl, derived from measurements (three are those of functionals that match molecular beams, one of them RPBE), the mean absolute error was 0.41 eV (46% of the mean size) in rev-vdW-DF2, 0.50 (55%) in r²SCAN+rVV10, 0.35 (39%) in optB88-vdW and 0.16 (18%) in RPBE. On average rev-vdW-DF2 put the 7 from the gas 0.56 eV (77%) too low, the 5 splittings on the surface 0.29 eV (31%) too low and the 3 recombinations 0.28 eV (22%) too high. In rev-vdW-DF2, 29 differences between them of over 0.2 eV (0.87 on average) were 58% off, and 86% had the right sign. So rev-vdW-DF2 missed our pass mark (0.2 eV and 25%, with differences under 50% off and 85% right in sign). RPBE met it. Trends between faces are barely tested. No measured case had a halogen, a precursor or a large ligand, or was on Mo or a silicide. In all 26 whole reactions that were checked against tabulated enthalpies (of metal halides, carbonyls and RuO₄), all four methods put the way from the gaseous precursor to the film too far uphill, by a mean 1.6 to 1.9 eV a molecule (47% to 57% of the mean size). Their spread doesn't show this error, and how it's shared among the steps is unknown."], "members": [{"member": "C49-TiSi₂(021)", "note": "On the lowest proposed path DFT couldn't converge this step's saddle, so the barrier is only an estimate, which may be too high or too low. Further bonds part past its top. TiF4* is taken as it lands from the gas, with no full bond from its Ti to the slab. A form with one may be much lower, and may be the one in which it lands on another face. SiH3F* is taken as it lands from the gas, with no full bond from its Si to the slab. A form with one may be much lower, and may be the one in which it lands on another face. TiF3* moves an atom of the slab by 1.23 Å, so it doesn't simply lie on the face as that was cut.", "rev-vdW-DF2": 0.55, "r²SCAN+rVV10": 0.43, "optB88-vdW": 0.53, "RPBE": 0.84}, {"member": "C54-TiSi₂(111)", "note": "On the lowest proposed path DFT couldn't converge this step's saddle, so the barrier is only an estimate, which may be too high or too low. TiF4* is taken as it lands from the gas, with no full bond from its Ti to the slab. A form with one may be much lower, and may be the one in which it lands on another face.", "r²SCAN+rVV10": 0.45, "optB88-vdW": 0.44, "RPBE": 0.91}, {"member": "C54-TiSi₂(131)", "rev-vdW-DF2": 1.11, "r²SCAN+rVV10": 1.28, "optB88-vdW": 1.04, "RPBE": 1.14}, {"member": "Ti₅Si₃(0001)", "note": "On the lowest proposed path DFT couldn't converge this step's saddle, so the barrier is only an estimate, which may be too high or too low. TiF4* has no spin in r²SCAN+rVV10, which would make the slab a stronger magnet. Its energy includes rev-vdW-DF2's change with spin less the clean slab's, of -0.03 eV. TiF4* had the program's warning on its electronic state: unconfirmed state. SiH3* has no spin in r²SCAN+rVV10, which would make the slab a stronger magnet. Its energy includes rev-vdW-DF2's change with spin less the clean slab's, of -0.02 eV. SiH3* had the program's warning on its electronic state: unconfirmed state. TiF3* has no spin in r²SCAN+rVV10, which would make the slab a stronger magnet. Its energy includes rev-vdW-DF2's change with spin less the clean slab's, of -0.01 eV. TiF3* had the program's warning on its electronic state: unconfirmed state. SiH3F* has no spin in r²SCAN+rVV10, which would make the slab a stronger magnet. Its energy includes rev-vdW-DF2's change with spin less the clean slab's, of -0.02 eV. SiH3F* had the program's warning on its electronic state: unconfirmed state. The top has no spin in r²SCAN+rVV10, which would make the slab a stronger magnet. Its energy includes rev-vdW-DF2's change with spin less the clean slab's, of -0.04 eV. The top had the program's warning on its electronic state: changed order, unconfirmed state.", "rev-vdW-DF2": 0.82, "r²SCAN+rVV10": 0.86, "optB88-vdW": 0.91, "RPBE": 0.65}]}]}